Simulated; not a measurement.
{"formula": "MoMn3N", "space_group": "Pm-3m", "property": "magnetic ordering temperature, exchange couplings and magnons", "method": {"name": "r²SCAN linear response, with a classical Monte Carlo", "program": "The DFT code and UppASD 6.0.2"}, "notes": ["The spins are turned slightly, with all the electrons free to relax, and the energy is mapped on E = −Σ J e·e over pairs of unit vectors, so a positive J favours parallel spins.", "The model leaves out anisotropy, which can hold a collinear order against a small gain.", "The Curie–Weiss temperature is much rougher than an ordering temperature, and can have the wrong sign where couplings compete.", "A coupling's neighbours are the number of such pairs that an atom of its first site has, on average.", "The remaining notes are on the crystal's structure and ground state.", "r²SCAN can give a metal moments that are too large, or that the real one lacks, and can choose the wrong order."], "caution": "Some of these results are doubtful; see the notes after them.", "structure": {"cell": {"a": 3.924}, "sites": [["Mo", "1a", 0, 0, 0], ["Mn", "3c", 0, 0.5, 0.5], ["N", "1b", 0.5, 0.5, 0.5]], "relaxed_in": "r²SCAN", "starting_structure": "a calculated one from the Alexandria database"}, "values": {"neel_temperature_K": null, "mean_field_temperature_K": null, "curie_weiss_temperature_K": 56, "model_keeps_the_order": false, "magnon_bandwidth_meV": null, "mean_spins_with_what_they_induce_μB": {"Mn": 2.32}, "chief_couplings": [{"pair": "Mn–Mn", "distance_Å": 2.77, "neighbours": 2.67, "spins": "opposed", "J_meV": -18.9}, {"pair": "Mn–Mn", "distance_Å": 2.77, "neighbours": 2.67, "spins": "parallel", "J_meV": 10.8}, {"pair": "Mn–Mn", "distance_Å": 2.77, "neighbours": 2.67, "spins": "parallel", "J_meV": -5.4}, {"pair": "Mn–Mn", "distance_Å": 3.92, "neighbours": 6, "spins": "33% opposed", "J_meV": {"from": -12.1, "to": 9.2}}, {"pair": "Mn–Mn", "distance_Å": 4.81, "neighbours": 16, "spins": "67% opposed", "J_meV": {"from": -3.8, "to": -2.7}}, {"pair": "Mn–Mn", "distance_Å": 5.55, "neighbours": 12, "spins": "67% opposed", "J_meV": {"from": 3.8, "to": 10.9}}, {"pair": "Mn–Mn", "distance_Å": 6.21, "neighbours": 16, "spins": "33% opposed", "J_meV": {"from": 0.0, "to": 3.3}}, {"pair": "Mn–Mn", "distance_Å": 6.8, "neighbours": 8, "spins": "opposed", "J_meV": -2.9}, {"pair": "Mn–Mn", "distance_Å": 7.34, "neighbours": 32, "spins": "67% opposed", "J_meV": {"from": -0.1, "to": 1.7}}]}, "ground_state": {"method": "r²SCAN", "program": "dft", "energy_above_hull_meV_per_atom": 196, "magnetic_order": "antiferromagnetic", "kind_of_order_is_decided_in_this_method": false}, "notes_on_the_results": {"notes": ["In this calculation it is a metal. The moment on Mo (0.14 μB) counts as induced, and not as a spin. Induced moments are by Hirshfeld's partitioning.", "All of one atom's couplings add up to: Mn +70.3 meV. In such a sum each counts as positive where it favours this order. The model fades them out between 12 and 24 Å, and each sum is of the faded ones, though the chief couplings are given whole. Pairs that the crystal's symmetry relates have different couplings in this order, which no Heisenberg model on a rigid lattice would give. One cause may be that the order strains the cell, so that the pairs' lengths differ from those listed by up to 0.06 Å. The couplings are therefore averaged, and then add up to: Mn −4.24 meV. In the model, parallel spins lie 9.3 meV per spin below this order, with the structure held.", "Cooled in UppASD, the model ends in a spiral or canted state, 59 meV per spin below this order. In that state the Mn–Mn pairs at 3.92 Å that are parallel in this order have a mean cosine of −1.00, and the Mn–Mn pairs at 5.55 Å that are opposed in this order have a mean cosine of +1.00. That is for the averaged couplings. With those that were calculated, a small turn lowers this order's energy markedly, so a canted state or another order may lie lower.", "In a classical Monte Carlo (UppASD) the cooled state orders at 373 K, against 438 K in mean field. Since that state isn't the collinear order that was calculated, neither of its temperatures is given as a value. Couplings from small turns may not hold so far from the calculated order, so they suggest only that turning some spins would lower it.", "The response is on a k-mesh of 1,183 points, with a smearing of 0.1 eV.", "A metal's distant couplings converge slowly. In our test on 142 metals of up to 16 atoms, by the force theorem, a k-mesh 1.5 times as fine, with the couplings faded out by 36 Å, changed the mean-field temperature by a median 1%. It changed those stiffnesses and magnon speeds that we would give as values by a median 3%, and one in ten by over 14%, and it reversed the order's stability against small turns in 9 of the metals.", "The remaining notes are on the crystal's structure and ground state.", "The magnetic order is undecided, since the lowest states are too close to rank with confidence.", "In its magnetic order, a distortion strains the crystal by up to 1.0% and shifts atoms by up to 0.02 Å, which is averaged out in the structure that is given."]}, "run_times": {"this_property": ["r²SCAN single point (10 atoms, 128 k-points, spin-polarised, light settings): 16 s on 4 vCPUs (Intel Xeon).", "r²SCAN single point with exchange couplings (10 atoms, 1,183 k-points, spin-polarised): 57 min on 60 vCPUs (Intel Xeon).", "UppASD, classical Heisenberg Monte Carlo temperature scan with the model's ground state (6 spins and 8,660 couplings per cell, supercells of some thousands of spins): 18 min on 4 vCPUs (AMD EPYC).", "Together these used 58 vCPU-hours."]}}